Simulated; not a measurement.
{"formula": "CaRh2Al9", "space_group": "P6/mmm", "property": "orbital make-up of the electronic states", "method": {"name": "r²SCAN, with Löwdin's projections of the states", "program": "our DFT code", "known_error": "In our tests on 61 crystals, our DFT code and VASP agreed within 0.05 eV on a centre and 1 point on a share nine times in ten, but another choice of orbitals often changes a share by 10 to 60% of itself, and typically moves a centre by 0.1 eV, or by 0.3 for an early metal's d and 0.7 for a metal's p."}, "notes": ["Our DFT code projects the states on free atoms' orbitals, made orthogonal by Löwdin's method, and our own script averages over energy, so counts and shares are approximate.", "A shell's centre is the mean energy of the middle 80% of its filled states, over all its element's atoms, and its marks are the means around their 10% and 90% points. Its count includes its share of the bonds, so a formally empty shell has one too.", "Energies are from the Fermi level, and states are counted down to −12 eV, or −17 for Al 3p. A shell may have gaps between its marks, so its centre is a mean and needn't be a level. Weight in a distant band can pull a mark far out, and the centre too.", "Densities of states are of both spins, and are converged to about 5%, except beside narrow peaks and in dips. Those at the Fermi level are averaged over about 0.1 eV, so beside a steep edge they take in its tail.", "The rest of the states lies in shells that aren't named, such as most elements' outer s, or in no orbital, as between the atoms. Most metals' empty p shells aren't projected on, so their neighbours' counts and shares take in part of that weight.", "The empty d shell of Ca is projected on for the shares, and not for the counts.", "The d shell of Ca is wide enough to take in part of the neighbours' states, so its weight at the Fermi level can be too high."], "values": {"filled_shells": {"Rh 4d": {"electrons_per_atom": 8.5, "centre_eV": -4.03, "lower_mark_eV": -5.6, "upper_mark_eV": -2.0}, "Al 3p": {"electrons_per_atom": 2.2, "centre_eV": -3.7, "lower_mark_eV": -7.8, "upper_mark_eV": -1.0}}, "states_at_the_fermi_level_per_eV_per_atom": 0.13, "mean_states_per_eV_per_atom_in_ranges_from_the_fermi_level": {"−1.5 to 0 eV": 0.31, "−0.3 to 0 eV": 0.15, "0 to 0.3 eV": 0.18, "0 to 1.5 eV": 0.36}, "shares_at_the_fermi_level_percent": {"Al 3p": 65, "Rh 4d": 12, "Ca 3d": 9, "the rest": 14}, "states_at_the_fermi_level_per_eV_per_atom_of_its_element": {"Ca 3d": 0.14, "Rh 4d": 0.093, "Al 3p": 0.11}}, "structure": {"cell": {"a": 8.069, "c": 3.915}, "sites": [["Ca", "1a", 0, 0, 0], ["Rh", "2c", "1/3", "2/3", 0], ["Al", "3f", 0.5, 0, 0], ["Al", "6m", 0.2089, 0.4178, 0.5]], "relaxed_in": "r²SCAN", "starting_structure": "a calculated one from the Alexandria database"}, "ground_state": {"method": "r²SCAN", "program": "our DFT code", "energy_above_hull_meV_per_atom": 58, "magnetic_order": "none"}, "notes_on_the_results": {"notes": ["Within 1.5 eV of the Fermi level the density of states, per eV and atom and averaged over about 0.1 eV, is highest (0.63) at +1.40 eV. Within 1.5 eV of the Fermi level it is lowest (0.13) at the Fermi level."]}, "run_times": {"this_property": ["Our DFT code, r²SCAN single point with density of states, 2 runs (12 atoms, 225 k-points, 1,700-point k-mesh for the density of states): 8 to 9 s each on 16 vCPUs (AMD EPYC).", "Of these, the runs added for the analysis of the shells (methods run: r²SCAN) used 2.4 vCPU-minutes.", "Of these, the runs added for the analysis of the Fermi level (methods run: r²SCAN) used 2.1 vCPU-minutes.", "A calculation may also rest on runs that weren't added for it."]}}